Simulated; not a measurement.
{"series": "SiI2N(C(CH3)(NCH3))(CH3)*, on the clean faces of conductors", "what_changes": "the face", "about": "These values are gathered from the members' own records, and the series may have further members that aren't given here. A pair of members is compared in the methods that have both. The methods disagree on it if two put it in opposite orders, each by more than any stated margin, and it's otherwise too close to tell if one is within that margin. Signs are counted likewise. A percentage is null where the mean size is within the margin. Agreement between methods doesn't show that they're right.", "quantities": [{"quantity": "the energy of 4 CH4(g) + 2 NH3(g) + SiH4(g) + 2 HI(g) → SiI2N(C(CH3)(NCH3))(CH3)* + 9.5 H2(g), in eV", "methods_and_checks": ["Plane-wave PAW DFT. rev-vdW-DF2 made the structures and vibrations, from starts that learned potentials proposed, and r²SCAN+rVV10, optB88-vdW and RPBE are single points on those structures. optB88-vdW is close kin to rev-vdW-DF2, so their agreement shows little, and RPBE has no dispersion, so it binds large fragments too weakly. A star marks what is adsorbed. Each fragment is alone in its cell on a clean face, where a film that grows is crowded and rough. Energies are electronic, with no zero-point energy unless they say so. Against 9 binding energies of H, O and small molecules on Ru, Rh and Ir, derived from measurements, the mean absolute error was 0.33 eV (29% of the mean size) in rev-vdW-DF2, 0.49 (43%) in r²SCAN+rVV10, 0.33 (29%) in optB88-vdW and 0.29 (25%) in RPBE. In rev-vdW-DF2, all of them were too strong. RPBE's error is mostly that of NH₃ and two alkanes, which it binds too weakly or not at all. In rev-vdW-DF2, 7 differences between them of over 0.2 eV (0.61 on average) were 25% off, and 100% had the right sign. So rev-vdW-DF2 missed our pass mark (0.2 eV and 25%, with differences under 50% off and 85% right in sign). Trends between faces are barely tested. No measured case had a halogen, a precursor or a large ligand, or was on Mo or a compound."], "members": [{"member": "CoSi(100)", "rev-vdW-DF2": -0.42, "r²SCAN+rVV10": -0.2, "optB88-vdW": -0.41, "RPBE": 3.1}, {"member": "CoSi₂(110)", "note": "In DFT 1 of its 5 starts didn't stay whole, and the lowest of those became SiIN(C(CH3)(NCH3))(CH3)* + I*, so this minimum may be a high and short-lived one, whose energy is no guide to how strongly the face binds it.", "rev-vdW-DF2": 0.11, "r²SCAN+rVV10": 0.47, "optB88-vdW": -0.07, "RPBE": 3.29}, {"member": "CoSi₂(111)", "rev-vdW-DF2": 0.26, "r²SCAN+rVV10": 0.54, "optB88-vdW": 0.12, "RPBE": 3.44}, {"member": "CsCl-type RuSi(110)", "rev-vdW-DF2": 0.04, "r²SCAN+rVV10": 0.49, "optB88-vdW": -0.22, "RPBE": 3.28}, {"member": "IrSi(011)", "note": "In DFT 2 of its 5 starts didn't stay whole, and the lowest of those became CH3CNCH3* + SiINCH3* + I*, so this minimum may be a high and short-lived one, whose energy is no guide to how strongly the face binds it.", "rev-vdW-DF2": -0.59, "r²SCAN+rVV10": -0.44, "optB88-vdW": -0.72, "RPBE": 2.6}, {"member": "MnP-type RhSi(011)", "note": "In DFT 2 of its 5 starts didn't stay whole, and the lowest of those became SiIN(C(CH3)(NCH3))(CH3)* + I*, so this minimum may be a high and short-lived one, whose energy is no guide to how strongly the face binds it.", "rev-vdW-DF2": -0.28, "r²SCAN+rVV10": 0.07, "optB88-vdW": -0.38, "RPBE": 3.06}, {"member": "NiSi(010)", "rev-vdW-DF2": -0.18, "r²SCAN+rVV10": -0.01, "optB88-vdW": -0.29, "RPBE": 3.32}, {"member": "NiSi(111)", "note": "In DFT 1 of its 5 starts didn't stay whole, and the lowest of those became cyclo[C(CH3)N(CH3)SiIN(CH3)]* + I*, so this minimum may be a high and short-lived one, whose energy is no guide to how strongly the face binds it.", "rev-vdW-DF2": -0.08, "r²SCAN+rVV10": 0.22, "optB88-vdW": -0.23, "RPBE": 3.37}, {"member": "NiSi₂(111)", "rev-vdW-DF2": 0.93, "r²SCAN+rVV10": 1.4, "optB88-vdW": 0.75, "RPBE": 4.16}, {"member": "ScSi(010)", "note": "In DFT 4 of its 6 starts didn't stay whole, and the lowest of those became SiN(C(CH3)(NCH3))(CH3)* + 2 I*, so this minimum may be a high and short-lived one, whose energy is no guide to how strongly the face binds it.", "rev-vdW-DF2": 0.14, "r²SCAN+rVV10": 0.77, "optB88-vdW": -0.26, "RPBE": 3.5}, {"member": "δ-Ni₂Si(100)", "note": "In DFT 1 of its 5 starts didn't stay whole, and the lowest of those became SiIN(C(CH3)(NCH3))(CH3)* + I*, so this minimum may be a high and short-lived one, whose energy is no guide to how strongly the face binds it.", "rev-vdW-DF2": -0.31, "r²SCAN+rVV10": -0.06, "optB88-vdW": -0.39, "RPBE": 2.86}], "agreement": {"margin": 0.05, "all methods but RPBE": {"on_each_member's_sign": {"agree": 5, "disagree": 5, "too_close_to_tell": 1}, "on_each_pair's_order": {"agree": 42, "disagree": 3, "too_close_to_tell": 10}}, "all methods": {"on_each_member's_sign": {"agree": 2, "disagree": 9}, "on_each_pair's_order": {"agree": 38, "disagree": 6, "too_close_to_tell": 11}}, "r²SCAN+rVV10 against rev-vdW-DF2": {"on_each_member's_sign": {"agree": 7, "disagree": 2, "too_close_to_tell": 2}, "on_each_pair's_order": {"agree": 48, "disagree": 2, "too_close_to_tell": 5}, "mean_difference": 0.33, "mean_absolute_difference_as_percent_of_the_mean_size": 108.7, "mean_absolute_difference_in_changes_between_members_as_percent_of_their_mean_size": 36.1}, "optB88-vdW against rev-vdW-DF2": {"on_each_member's_sign": {"agree": 8, "disagree": 2, "too_close_to_tell": 1}, "on_each_pair's_order": {"agree": 47, "disagree": 0, "too_close_to_tell": 8}, "mean_difference": -0.156, "mean_absolute_difference_as_percent_of_the_mean_size": 52.1, "mean_absolute_difference_in_changes_between_members_as_percent_of_their_mean_size": 25.0}, "RPBE against rev-vdW-DF2": {"on_each_member's_sign": {"agree": 4, "disagree": 6, "too_close_to_tell": 1}, "on_each_pair's_order": {"agree": 44, "disagree": 4, "too_close_to_tell": 7}, "mean_difference": 3.31, "mean_absolute_difference_as_percent_of_the_mean_size": 1088.6, "mean_absolute_difference_in_changes_between_members_as_percent_of_their_mean_size": 33.9}}}]}